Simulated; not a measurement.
{"formula": "TeSe2", "space_group": "P1", "property": "orbital make-up of the electronic states", "method": {"name": "r²SCAN+rVV10, with Löwdin's projections of the states", "program": "our DFT code", "known_error": "In our tests on 61 crystals, our DFT code and VASP agreed within 0.05 eV on a centre and 1 point on a share nine times in ten, but another choice of orbitals often changes a share by 10 to 60% of itself, and typically moves a centre by 0.1 eV, or by 0.3 for an early metal's d and 0.7 for a metal's p."}, "notes": ["Our DFT code projects the states on free atoms' orbitals, made orthogonal by Löwdin's method, and our own script averages over energy, so counts and shares are approximate.", "A shell's centre is the mean energy of the middle 80% of its filled states, over all its element's atoms, and its marks are the means around their 10% and 90% points. Its count includes its share of the bonds, so a formally empty shell has one too.", "Energies are from the valence-band top, and states are counted down to −17 eV. A shell may have gaps between its marks, so its centre is a mean and needn't be a level. Weight in a distant band can pull a mark far out, and the centre too.", "The shares of the highest filled and the lowest empty state are means over any states that are degenerate with them. Those within 0.3 eV can differ, since a flatter band nearby can outweigh that state.", "The rest of the states lies in shells that aren't named, such as most elements' outer s, or in no orbital, as between the atoms.", "These states are calculated without spin–orbit coupling, which would split Se 4p and Te 5p.", "The remaining notes are on the crystal's structure and ground state.", "Without spin–orbit coupling, a narrow gap in r²SCAN+rVV10 of a compound of Sb, Te, Hg or Tl can be too wide as well as too narrow."], "values": {"filled_shells": {"Te 5s": {"electrons_per_atom": 1.9, "centre_eV": -11.19, "lower_mark_eV": -14.0, "upper_mark_eV": -6.1}, "Te 5p": {"electrons_per_atom": 3.9, "centre_eV": -3.07, "lower_mark_eV": -7.0, "upper_mark_eV": -0.8}, "Se 4p": {"electrons_per_atom": 4.1, "centre_eV": -3.32, "lower_mark_eV": -7.1, "upper_mark_eV": -1.0}}, "shares_within_0.3_eV_of_the_valence_band_top_percent": {"Se 4p": 61, "Te 5p": 32, "Te 5s": 3, "the rest": 5}, "shares_within_0.3_eV_of_the_conduction_band_bottom_percent": {"Se 4p": 75, "Te 5p": 13, "Te 5s": 1, "the rest": 10}, "shares_of_the_highest_filled_state_percent": {"Se 4p": 48, "Te 5p": 44, "Te 5s": 2, "the rest": 6}, "shares_of_the_lowest_empty_state_percent": {"Se 4p": 74, "Te 5p": 12, "Te 5s": 3, "the rest": 11}}, "structure": {"cell": {"a": 4.347, "b": 5.297, "c": 7.586, "alpha": 90.43, "beta": 90.72, "gamma": 90.34}, "sites": [["Te", "1a", 0, 0, 0], ["Te", "1a", 0.4134, 0.6482, 0.1375], ["Se", "1a", 0.3912, 0.3296, 0.8771], ["Se", "1a", 0.5907, 0.9794, 0.5094], ["Se", "1a", 0.9226, 0.6515, 0.6199], ["Se", "1a", 0.9254, 0.3112, 0.4011]], "relaxed_in": "r²SCAN+rVV10", "starting_structure": "a calculated one from the Alexandria database"}, "ground_state": {"method": "r²SCAN+rVV10", "program": "our DFT code", "energy_above_hull_meV_per_atom": 21, "magnetic_order": "none"}, "notes_on_the_results": {"notes": ["The remaining notes are on the crystal's structure and ground state.", "The crystal lies 21 meV per atom above another structure of this formula, one from the Materials Project in space group C2."]}, "run_times": {"this_property": ["Our DFT code, r²SCAN+rVV10 single point with density of states (6 atoms, 168 k-points, 1,144-point k-mesh for the density of states): 30 s on 16 vCPUs (AMD EPYC)."]}}